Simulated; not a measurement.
{"series": "Conductors on both sides of 4 atomic planes of RuAl(110)", "what_changes": "the conductor, and with it the match of the lattices", "about": "These values are gathered from the members' own records, and the series may have further members that aren't given here. A pair of members is compared in the methods that have both. The methods disagree on it if two put it in opposite orders, each by more than any stated margin, and it's otherwise too close to tell if one is within that margin. Signs are counted likewise. A percentage is null where the mean size is within the margin. Agreement between methods doesn't show that they're right.", "quantities": [{"quantity": "the specific resistance at 300 K, in fΩ m²", "methods_and_checks": ["Landauer transmission at zero bias between perfect leads, by plane-wave DFT, with every method on one structure. The value is 1/G − (1/G₁ + 1/G₂)/2, where G₁ and G₂ are the ballistic conductances of the two leads alone. This method missed its lab check. On sharp joins of 27 pairs of elemental metals, the main method differed from the resistances measured in cold, mostly sputtered multilayers by a factor of 1.8 on average, with 16 too high, and several off by over threefold. A magnet counted by a quarter of the sum of its two spins' resistances. Without the 4 pairs that mix most in those samples the mean factor was 1.6. Where two pairs' measurements differ by over 75%, it ordered them rightly 83% of the time. Through a layer of h-BN it was many orders of magnitude under the one measurement, whose transferred sheet may not have been in clean contact. We found no usable measurement for a conducting liner, a residue or a compound's join."], "members": [{"member": "Cu(111)", "note": "18:8:18 cells of Cu:RuAl:Cu, with their closest rows 0° apart and strains of up to 1.6%. r²SCAN's resistance is with spin, and with moments of up to 0.3 μB at or near the film. Without spin the same structure has 1.76 fΩ m² (8% less). PBEsol and LDA lost those moments, which may be an artefact of r²SCAN, so the value without spin is the one to compare across methods. In PBEsol and LDA: some or all of the moments that the run started with faded. The largest moment between the leads is 0.3 μB in r²SCAN, 0.0 μB in PBEsol and 0.0 μB in LDA. Other forms, in r²SCAN: 2.04 (0.01 J/m² higher).", "r²SCAN": 1.92, "PBEsol": 1.72, "LDA": 1.71}, {"member": "Ir(111)", "note": "15:8:15 cells of Ir:RuAl:Ir, with their closest rows 0° apart and strains of up to 2.2%.", "r²SCAN": 2.09, "PBEsol": 1.92, "LAK": 2.27, "PBEsol+SOC": 1.99}, {"member": "Mo(110)", "note": "4:2:4 cells of Mo:RuAl:Mo, with their closest rows 0° apart and strains of up to 2.8%.", "r²SCAN": 5.59, "PBEsol": 5.09, "LAK": 6.19}, {"member": "Rh(111)", "note": "10:5:10 cells of Rh:RuAl:Rh, with their closest rows 0° apart and strains of up to 3.2%.", "r²SCAN": 1.82, "PBEsol": 1.69, "LAK": 1.96}, {"member": "Ru(0001)", "note": "15:8:15 cells of Ru:RuAl:Ru, with their closest rows 0° apart and strains of up to 2.6%.", "r²SCAN": 2.17, "PBEsol": 2.05, "LAK": 2.3}], "agreement": {"margin": 0.02, "all methods": {"on_each_member's_sign": {"agree": 5, "disagree": 0}, "on_each_pair's_order": {"agree": 10, "disagree": 0}}, "PBEsol against r²SCAN": {"on_each_member's_sign": {"agree": 5, "disagree": 0}, "on_each_pair's_order": {"agree": 10, "disagree": 0}, "mean_difference": -0.224, "mean_absolute_difference_as_percent_of_the_mean_size": 8.2, "mean_absolute_difference_in_changes_between_members_as_percent_of_their_mean_size": 10.7}, "LAK against r²SCAN": {"on_each_member's_sign": {"agree": 4, "disagree": 0}, "on_each_pair's_order": {"agree": 6, "disagree": 0}, "mean_difference": 0.263, "mean_absolute_difference_as_percent_of_the_mean_size": 9.0, "mean_absolute_difference_in_changes_between_members_as_percent_of_their_mean_size": 12.7}}}, {"quantity": "the work of adhesion (the least, where several interfaces were parted), in J/m²", "methods_and_checks": ["Plane-wave DFT, at 0 K, with the other methods as single points. Works of adhesion missed our lab check, on 12 similar pairs, nearly all with Cu. Clean cells at 0 K differed from the measurements, most of which were made hot, by 99% of their size on average (10 too high)."], "members": [{"member": "Cu(111)", "note": "18:8:18 cells of Cu:RuAl:Cu, with their closest rows 0° apart and strains of up to 1.6%.", "r²SCAN": 3.15, "PBEsol": 3.33, "RPBE": 2.44}, {"member": "Ir(111)", "note": "15:8:15 cells of Ir:RuAl:Ir, with their closest rows 0° apart and strains of up to 2.2%.", "r²SCAN": 4.72, "PBEsol": 4.96, "RPBE": 3.94}, {"member": "Mo(110)", "note": "4:2:4 cells of Mo:RuAl:Mo, with their closest rows 0° apart and strains of up to 2.8%.", "r²SCAN": 5.6, "PBEsol": 5.77, "RPBE": 4.82}, {"member": "Rh(111)", "note": "10:5:10 cells of Rh:RuAl:Rh, with their closest rows 0° apart and strains of up to 3.2%.", "r²SCAN": 4.44, "PBEsol": 4.74, "RPBE": 3.71}, {"member": "Ru(0001)", "note": "15:8:15 cells of Ru:RuAl:Ru, with their closest rows 0° apart and strains of up to 2.6%.", "r²SCAN": 4.67, "PBEsol": 4.95, "RPBE": 3.92}], "agreement": {"margin": 0.05, "all methods": {"on_each_member's_sign": {"agree": 5, "disagree": 0}, "on_each_pair's_order": {"agree": 9, "disagree": 0, "too_close_to_tell": 1}}, "PBEsol against r²SCAN": {"on_each_member's_sign": {"agree": 5, "disagree": 0}, "on_each_pair's_order": {"agree": 9, "disagree": 0, "too_close_to_tell": 1}, "mean_difference": 0.234, "mean_absolute_difference_as_percent_of_the_mean_size": 5.2, "mean_absolute_difference_in_changes_between_members_as_percent_of_their_mean_size": 6.9}, "RPBE against r²SCAN": {"on_each_member's_sign": {"agree": 5, "disagree": 0}, "on_each_pair's_order": {"agree": 9, "disagree": 0, "too_close_to_tell": 1}, "mean_difference": -0.75, "mean_absolute_difference_as_percent_of_the_mean_size": 16.6, "mean_absolute_difference_in_changes_between_members_as_percent_of_their_mean_size": 3.7}}}]}